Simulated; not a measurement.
{"material": "amorphous SiO₂/largely crystalline HfO₂ with an oxide layer of 75% Ge and 25% In", "family": "dipole layers between amorphous silica and largely crystalline hafnia", "design": {"dopant": "In", "codopant": "Ge", "share": 75}, "added_cations_1e14_per_cm2": {"Ge": 5.44, "In": 1.81}, "method": "Learned potentials made this structure. NEP89 quenched the two films, and PET-MAD relaxed them, and then, with every mass set to 25 u, melted the middle of the stack at 5000 K, held it at 3200 K for 4.5 ps, cooled it to 1400 K in 9 ps and then to 100 K, and relaxed it. r²SCAN at 500 eV (PAW, Γ point, dipole correction) then relaxed it for up to 12 steps, towards 0.12 eV/Å. Atoms tagged 0 stayed where the potentials put them, and those tagged 2 moved as one body. The undoped stacks' and crystalline oxides' values were calculated beforehand in the DFT code, with the same PAW files. A threshold shift is the vacuum step of a blank, which is the same stack with a layer of HfO₂, less this stack's.", "check_against_measurements": "This method missed its check: for six elements, differences between mean shifts were 0.32 V off, where 0.25 was allowed and predicting no change gives 0.44. That supports a large change's direction, and not its size. The other quantities are unchecked. No measured shift was compared for Ge. No measured shift was compared for In.", "limits": "There is no silicon channel, gate metal or fixed charge, and the layer was put at the interface by hand. The potentials have no explicit long-range electrostatics. PET-MAD's energies favour large dipoles more than r²SCAN's do, so it probably exaggerates differences between layers. The slab's free faces can set its gap. The melt's height is fixed by an assumed volume for each oxide, which the added thickness mostly repeats.", "note": "This is one small glass. Its step scatters from glass to glass by 0.6 to 1.2 V, depending on the layer, so only the mean of many is a prediction. A state's shares are as the DFT code divides it among the atoms, and another division would give other shares.", "zero_of_the_shifts": "The blank only adds HfO₂ to HfO₂, which should shift nothing, yet its vacuum step lies 0.26 ± 0.05 V from that of the stack with no layer, for an unknown cause. So the zero of these shifts is unsure by about that much, and those from the blank were mostly more negative than the measured ones. This layer's mean shift is negative from the blank and positive from the stack with no layer, so the calculation doesn't show which way it moves a threshold.", "threshold_shift_of_all_cells_V": {"mean": -0.107, "standard_error": 0.071, "cells": 124, "mean_from_the_stack_with_no_layer": 0.168}, "r2SCAN": {"vacuum_step_hafnia_less_silica_eV": -1.224, "slab_gap_eV": 3.524, "highest_filled_state_shares": {"Si": 0.0, "O": 0.93, "Hf": 0.07, "Ge": 0.0, "In": 0.0}, "lowest_empty_state_shares": {"Si": 0.03, "O": 0.57, "Hf": 0.07, "Ge": 0.12, "In": 0.21}, "threshold_shift_V": -0.284, "largest_force_left_eV_per_angstrom": 0.073, "dopants": {"Ge": {"effective_coordination_number": 3.99, "oxygen_bond_angstrom": 1.752, "share_of_its_oxygens_on_Si": 0.64, "share_of_its_oxygens_on_Hf": 0.18}, "In": {"effective_coordination_number": 4.58, "oxygen_bond_angstrom": 2.131, "share_of_its_oxygens_on_Si": 0.0, "share_of_its_oxygens_on_Hf": 0.78}}, "Si_O_Si_bridges": 40, "oxygens_on_one_Si": 16, "O_O_bonds": 0}, "structure_from_the_learned_potentials": {"cell_angstrom": [10.5, 10.5, 29.0], "elements": "Si O O O O O O Si O Si O O Si O Si Si O O O O O O O Si O Si Si Si O Si O O Si O Si O O O Si Si O O O O O O Si Si O O O O O O Si Si O O O O O Si Si O O O O Si O Si O Si O Hf Hf O Hf Hf Hf O O Hf Hf O O Hf Hf O Hf O O O O O O O Hf O Hf Hf O O O Hf O O O O O O Hf O O Hf O O O Hf O O O Hf O O O Hf O Hf O O O O O O O Hf Hf O Hf Hf O O O O Ge O O Ge O O Ge O O Ge In O O O O Ge Ge O O O In O O", "tags": "00010101010100010110011010101001110000010110100111100011001011001011111012222121222122121121212221111221221122111111122222211221112121211221211111111111111111111111111", "positions_angstrom": [[4.192, 7.309, 6.283], [10.113, 2.678, 6.959], [5.676, 0.878, 5.161], [3.608, 5.13, 12.186], [7.445, 2.252, 6.666], [1.737, 7.156, 13.698], [2.158, 2.069, 6.437], [5.075, 8.947, 13.637], [2.629, 6.923, 6.055], [0.955, 2.495, 12.483], [1.363, 6.406, 8.384], [0.858, 8.656, 9.79], [7.486, 5.762, 8.617], [6.693, 7.176, 8.504], [5.198, 10.013, 5.98], [8.707, 0.254, 9.772], [8.448, 8.192, 6.416], [7.818, 5.387, 10.157], [10.212, 6.443, 10.504], [10.499, 6.681, 6.016], [5.989, 3.708, 5.293], [3.734, 3.499, 9.978], [2.279, 10.209, 11.392], [3.377, 1.341, 7.233], [7.802, 6.56, 15.829], [1.363, 6.176, 6.756], [9.401, 6.714, 15.837], [5.959, 2.256, 6.043], [6.195, 9.313, 12.568], [1.162, 3.162, 7.119], [6.44, 9.789, 7.001], [8.96, 5.604, 12.588], [1.06, 7.056, 9.848], [10.191, 0.222, 10.405], [8.837, 1.728, 7.264], [5.156, 6.067, 5.924], [8.263, 9.516, 8.819], [6.666, 4.734, 7.663], [5.213, 7.354, 9.121], [9.746, 4.664, 13.672], [4.788, 8.552, 5.377], [4.586, 1.343, 11.594], [4.847, 5.952, 9.929], [4.737, 2.256, 7.143], [7.578, 10.42, 10.89], [1.644, 3.34, 8.675], [6.424, 5.077, 6.069], [6.832, 8.974, 11.136], [6.767, 9.995, 17.758], [2.103, 1.72, 13.393], [8.78, 3.462, 14.185], [8.926, 6.031, 7.934], [8.643, 1.626, 8.871], [3.774, 10.405, 6.649], [5.627, 2.431, 12.315], [8.731, 6.326, 11.152], [4.245, 7.67, 7.88], [7.83, 5.786, 5.568], [5.533, 8.557, 10.193], [1.404, 4.589, 6.432], [2.327, 6.937, 10.869], [0.765, 9.687, 11.042], [8.938, 6.659, 6.423], [8.978, 0.225, 6.651], [10.038, 1.712, 12.508], [2.813, 1.052, 8.73], [0.614, 4.01, 12.994], [2.527, 2.465, 9.661], [1.639, 2.344, 11.012], [4.46, 4.653, 10.857], [7.926, 7.749, 11.267], [8.029, 9.513, 7.209], [6.043, 4.14, 15.639], [9.457, 1.376, 23.412], [4.209, 9.209, 22.311], [0.71, 7.77, 23.836], [5.958, 1.374, 23.413], [0.566, 2.908, 18.397], [9.457, 6.625, 23.411], [4.28, 9.738, 20.016], [2.459, 8.093, 22.019], [7.707, 9.212, 22.315], [2.459, 6.622, 23.408], [4.135, 4.187, 20.127], [0.705, 5.33, 23.778], [0.708, 3.959, 22.31], [9.383, 5.548, 19.729], [7.703, 5.332, 23.785], [2.346, 0.088, 19.745], [0.622, 9.372, 20.177], [7.709, 2.524, 23.838], [4.302, 6.796, 16.253], [5.958, 2.845, 22.023], [2.203, 9.413, 18.084], [7.709, 7.774, 23.839], [4.208, 7.771, 23.837], [7.707, 3.962, 22.313], [4.36, 7.594, 13.103], [6.063, 5.962, 16.506], [6.185, 0.098, 19.631], [7.756, 9.471, 20.199], [2.458, 2.842, 22.018], [4.206, 2.521, 23.837], [3.955, 7.89, 17.869], [7.703, 0.083, 23.787], [9.446, 0.123, 21.828], [1.228, 9.855, 15.177], [9.382, 4.126, 18.249], [0.711, 2.521, 23.836], [2.454, 0.118, 21.826], [2.353, 5.553, 19.661], [7.671, 4.174, 20.206], [4.068, 6.767, 19.726], [4.15, 3.166, 18.362], [0.698, 4.157, 20.17], [9.936, 6.812, 17.376], [2.3, 4.127, 18.158], [0.709, 9.209, 22.31], [9.457, 8.097, 22.023], [5.953, 0.122, 21.827], [0.705, 0.08, 23.78], [4.208, 3.96, 22.31], [2.455, 5.368, 21.826], [7.764, 1.471, 20.046], [1.006, 1.721, 16.736], [5.958, 6.622, 23.412], [5.952, 5.371, 21.825], [6.003, 5.92, 19.75], [3.048, 1.6, 18.752], [8.724, 0.561, 14.678], [4.209, 0.08, 23.783], [0.556, 6.708, 19.904], [5.959, 8.095, 22.024], [5.91, 7.228, 18.137], [9.446, 5.372, 21.826], [7.631, 2.903, 18.666], [9.384, 0.21, 19.626], [9.458, 2.847, 22.023], [2.458, 1.373, 23.41], [0.619, 8.093, 18.427], [4.208, 5.329, 23.782], [9.829, 8.065, 14.996], [9.152, 1.661, 17.974], [4.258, 9.845, 16.83], [0.714, 8.573, 14.055], [2.223, 6.874, 18.023], [7.104, 1.892, 12.651], [3.234, 0.672, 12.51], [7.827, 6.691, 19.818], [3.872, 2.416, 16.349], [8.61, 1.84, 13.54], [4.76, 2.682, 13.667], [6.008, 4.578, 18.166], [2.953, 6.732, 12.498], [2.654, 0.561, 16.332], [6.26, 1.24, 15.593], [5.728, 3.812, 11.463], [5.914, 8.893, 15.039], [9.838, 9.624, 17.914], [5.26, 2.66, 15.312], [5.913, 10.16, 16.272], [5.776, 1.939, 18.627], [10.109, 5.492, 15.008], [0.619, 1.392, 19.722], [9.934, 0.386, 16.266], [0.184, 9.093, 12.456], [3.935, 10.149, 13.777]]}, "structure_after_r2SCAN": {"cell_angstrom": [10.5, 10.5, 29.0], "elements": "Si O O O O O O Si O Si O O Si O Si Si O O O O O O O Si O Si Si Si O Si O O Si O Si O O O Si Si O O O O O O Si Si O O O O O O Si Si O O O O O Si Si O O O O Si O Si O Si O Hf Hf O Hf Hf Hf O O Hf Hf O O Hf Hf O Hf O O O O O O O Hf O Hf Hf O O O Hf O O O O O O Hf O O Hf O O O Hf O O O Hf O O O Hf O Hf O O O O O O O Hf Hf O Hf Hf O O O O Ge O O Ge O O Ge O O Ge In O O O O Ge Ge O O O In O O", "tags": "00010101010100010110011010101001110000010110100111100011001011001011111012222121222122121121212221111221221122111111122222211221112121211221211111111111111111111111111", "positions_angstrom": [[4.192, 7.309, 6.283], [10.113, 2.678, 6.959], [5.676, 0.878, 5.161], [3.533, 5.085, 12.16], [7.445, 2.252, 6.666], [1.598, 7.029, 13.646], [2.158, 2.069, 6.437], [4.967, 8.908, 13.544], [2.629, 6.923, 6.055], [0.833, 2.401, 12.436], [1.363, 6.406, 8.384], [0.756, 8.596, 9.731], [7.486, 5.762, 8.617], [6.693, 7.176, 8.504], [5.198, 10.013, 5.98], [8.704, 0.251, 9.766], [8.448, 8.192, 6.416], [7.78, 5.348, 10.144], [10.174, 6.366, 10.513], [10.499, 6.681, 6.016], [5.989, 3.708, 5.293], [3.693, 3.512, 9.944], [2.194, 10.095, 11.378], [3.377, 1.341, 7.233], [7.5, 6.421, 15.592], [1.363, 6.176, 6.756], [9.093, 6.546, 15.714], [5.959, 2.256, 6.043], [6.141, 9.278, 12.539], [1.162, 3.162, 7.119], [6.44, 9.789, 7.001], [8.859, 5.521, 12.567], [0.993, 7.012, 9.835], [10.2, 0.207, 10.347], [8.837, 1.728, 7.264], [5.156, 6.067, 5.924], [8.263, 9.516, 8.819], [6.666, 4.734, 7.663], [5.213, 7.354, 9.121], [9.593, 4.52, 13.625], [4.788, 8.552, 5.377], [4.443, 1.265, 11.386], [4.823, 5.965, 9.935], [4.737, 2.256, 7.143], [7.606, 10.384, 10.905], [1.644, 3.34, 8.675], [6.424, 5.077, 6.069], [6.828, 8.951, 11.13], [6.523, 9.878, 17.61], [1.94, 1.582, 13.35], [8.606, 3.316, 14.082], [8.926, 6.031, 7.934], [8.643, 1.626, 8.871], [3.774, 10.405, 6.649], [5.478, 2.337, 12.15], [8.684, 6.278, 11.148], [4.245, 7.67, 7.88], [7.83, 5.786, 5.568], [5.537, 8.571, 10.166], [1.404, 4.589, 6.432], [2.263, 6.916, 10.841], [0.692, 9.608, 10.994], [8.938, 6.659, 6.423], [8.978, 0.225, 6.651], [9.903, 1.641, 12.396], [2.813, 1.052, 8.73], [0.482, 3.901, 12.975], [2.51, 2.446, 9.658], [1.609, 2.298, 11.0], [4.407, 4.656, 10.833], [7.896, 7.706, 11.266], [8.029, 9.513, 7.209], [5.7, 4.115, 15.286], [9.057, 1.161, 23.162], [3.81, 8.994, 22.061], [0.311, 7.555, 23.585], [5.558, 1.159, 23.162], [0.175, 2.719, 18.17], [9.057, 6.41, 23.16], [3.887, 9.523, 19.761], [2.059, 7.878, 21.768], [7.307, 8.997, 22.064], [2.059, 6.407, 23.158], [3.761, 3.997, 19.891], [0.305, 5.114, 23.527], [0.308, 3.744, 22.059], [8.997, 5.368, 19.465], [7.303, 5.117, 23.534], [1.953, -0.088, 19.499], [0.244, 9.167, 19.933], [7.31, 2.309, 23.588], [3.964, 6.734, 16.009], [5.559, 2.63, 21.772], [1.85, 9.242, 17.84], [7.31, 7.558, 23.588], [3.808, 7.555, 23.586], [7.307, 3.747, 22.062], [4.246, 7.574, 12.995], [5.718, 5.879, 16.256], [5.787, -0.069, 19.432], [7.359, 9.28, 19.971], [2.059, 2.627, 21.767], [3.806, 2.306, 23.586], [3.596, 7.749, 17.671], [7.304, -0.132, 23.536], [9.046, -0.092, 21.577], [0.992, 9.726, 15.009], [8.984, 3.922, 18.001], [0.311, 2.306, 23.586], [2.054, -0.097, 21.576], [1.968, 5.367, 19.423], [7.252, 3.975, 19.934], [3.689, 6.566, 19.489], [3.767, 3.0, 18.131], [0.297, 3.951, 19.919], [9.504, 6.603, 17.292], [1.916, 3.946, 17.931], [0.309, 8.994, 22.06], [9.057, 7.882, 21.773], [5.554, -0.094, 21.576], [0.305, -0.136, 23.529], [3.808, 3.744, 22.059], [2.055, 5.153, 21.575], [7.398, 1.288, 19.805], [0.675, 1.568, 16.51], [5.559, 6.407, 23.161], [5.552, 5.156, 21.574], [5.617, 5.691, 19.506], [2.675, 1.414, 18.501], [8.463, 0.384, 14.457], [3.809, -0.136, 23.532], [0.192, 6.506, 19.699], [5.56, 7.88, 21.773], [5.549, 7.062, 17.928], [9.046, 5.157, 21.575], [7.247, 2.687, 18.408], [8.978, -0.003, 19.375], [9.058, 2.631, 21.773], [2.059, 1.158, 23.159], [0.269, 7.904, 18.226], [3.808, 5.113, 23.531], [9.64, 7.89, 14.918], [8.792, 1.455, 17.734], [3.985, 9.768, 16.686], [0.519, 8.404, 13.951], [1.862, 6.705, 17.794], [6.936, 1.8, 12.512], [3.138, 0.64, 12.426], [7.428, 6.479, 19.612], [3.564, 2.321, 16.106], [8.44, 1.717, 13.386], [4.524, 2.458, 13.466], [5.59, 4.4, 17.857], [2.848, 6.67, 12.466], [2.365, 0.456, 16.13], [6.027, 1.218, 15.55], [5.653, 3.778, 11.427], [5.743, 8.806, 14.971], [9.492, 9.415, 17.676], [4.985, 2.579, 15.121], [5.648, 10.102, 16.156], [5.365, 1.757, 18.454], [9.894, 5.325, 14.986], [0.229, 1.18, 19.471], [9.644, 0.183, 16.061], [0.043, 8.946, 12.346], [3.852, 10.124, 13.687]]}, "run_times": ["melt and quench of 2 cells with the learned potential PET-MAD, 64 runs (167 atoms): 2,345 to 8,513 s each on 4 vCPUs (AMD EPYC, Intel Xeon).", "r²SCAN relaxation, 126 runs (167 atoms): 116 to 744 s each on 16 vCPUs (AMD EPYC, Intel Xeon).", "HSE06 single point, 4 runs (167 atoms): 436 to 985 s each on 16 vCPUs (AMD EPYC, Intel Xeon).", "r²SCAN relaxation (167 atoms): 988 s on 16 vCPUs (Intel Xeon)."]}